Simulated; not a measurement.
{"formula": "Mn2Ni3P", "space_group": "R-3m", "property": "optical response and colour of a metal", "method": {"name": "r²SCAN", "program": "dft", "known_error": "In our tests on 21 metals, its reflectance near 633 nm missed the measured one by 4 percentage points in the median, but by 19 to 28 in copper, TiN and AuAl₂, and in an earlier test by 38 in VN."}, "notes": ["The spectrum is that of independent particles, without local fields or spin–orbit coupling. The free electrons' damping isn't calculated, but taken as 0.1 eV. The transitions between bands are smeared by 0.1 eV, and their lifetimes, which would smooth peaks and dips, are left out.", "A reflectance is a flat surface's at normal incidence, and the colour is that of its mirror reflection in daylight. They and ε are means over polarisations. The film is free-standing and has that mean ε, and the sunlight is AM1.5G. The sphere is far smaller than the wavelength, and a value for a range is a mean over photon energy. The dip is the lowest clear local minimum from 390 to 750 nm, and its place is only rough.", "These are the figures of the magnetic order that is given, and can change much with that order. The plasma energy and colour can be far off if the moments are false.", "The lowest plasmon is taken as the first energy at which ε₁ rises through zero with an ε₂ under 2, or under 5 if that zero is sharp. The strongest peak of energy loss can lie far higher. Over 8 eV ε₁ often grazes zero, so the plasmon can be many eV wide, and another zero could have counted. Its energy hasn't been tested against measurement.", "The remaining notes are on the crystal's structure and ground state.", "r²SCAN can give a metal moments that are too large, or that the real one lacks, and can choose the wrong order.", "r²SCAN's large moments on Mn made several metals' volumes over 5% too large in our tests."], "values": {"unscreened_plasma_energy_of_free_electrons_eV": 3.31, "least_unscreened_plasma_energy_over_polarisations_eV": 2.75, "polarisation_of_plasmon_and_onset": "along c", "lowest_plasmon_eV": 19.53, "interband_onset_eV": null, "reflectance_percent": {"450 nm": 52, "550 nm": 58, "633 nm": 55, "650 nm": 55}, "permittivity_at_633_nm": {"ε1": 2.4, "ε2": 24}, "dip_in_reflectance": {"wavelength_nm": 670, "reflectance_percent": 54}, "interband_ε2": {"0.5 eV": 48, "0.75 eV": 37, "1 eV": 51, "1.25 eV": 36, "1.5 eV": 28, "2 eV": 24, "3 eV": 15, "5 eV": 6.6}, "colour_CIELAB": {"L*": 80, "a*": -4, "b*": 4, "C*": 5}, "sunlight_absorbed_by_an_opaque_piece_percent": 41, "daylight_through_a_10_nm_film_percent": 19, "width_of_hyperbolic_range_eV": 0.0, "absorption_of_a_small_sphere_in_water_um2_per_um3": {"400 to 700 nm": 14, "700 to 1350 nm": 4.4}, "mean_interband_ε2_from_800_to_2500_nm": 39}, "structure": {"cell": {"a": 4.787, "c": 10.656}, "sites": [["Mn", "6c", 0, 0, 0.3759], ["Ni", "9d", 0.5, 0, 0.5], ["P", "3a", 0, 0, 0]], "relaxed_in": "r²SCAN", "starting_structure": "a calculated one from the Alexandria database"}, "ground_state": {"method": "r²SCAN", "program": "dft", "energy_above_hull_meV_per_atom": 2, "magnetic_order": "antiferromagnetic"}, "notes_on_the_results": {"notes": ["The free electrons' plasma energy is 3.31 eV (2.7 across c and 4.2 along c). The plasmon is given for light polarised along c, where the crystal conducts best. That polarisation's ε₁ first rises through zero at 0.73 eV, but with an ε₂ of 43 that is too damped to count as a plasmon. The lowest zero that is sharp, or has little loss, is the plasmon at 19.53 eV.", "Up to 8 eV, the mean ε₂ of the transitions between bands has a local peak of 56 at 1.1 eV. For light polarised along c, the ε₂ of the transitions between bands is already over 1 at 0.3 eV, the lowest energy that is looked at, so no onset is given. A clear window, in which it stays under 1 just above the plasmon, is looked for only where the plasmon lies under 5 eV.", "The absorption of a small sphere of it in water has no strong, clear peak between 0.5 and 5 eV, but rises to 66 μm² per μm³ by 5 eV. The sphere's plasmon needs ε₁ near −3.5 and a small ε₂.", "From 0.37 eV to 0.72 eV, ε₁ is negative for one polarisation and positive for another, and that is the widest of several such stretches. But to count as hyperbolic it has to be larger in size than ε₂ in both, and no such range is 0.05 eV wide. Within that stretch it comes nearest at 0.63 eV, where ε is 15 + 40i across c and −17 + 44i along c."]}, "run_times": {"this_property": ["r²SCAN single point with independent-particle optics (6 atoms, 11×11×11 k-mesh, 94 bands, k·p interpolation between the k-points, spin-polarised): 2.0 min on 4 vCPUs (AMD EPYC)."]}}